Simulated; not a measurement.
{"step": "SiH2Cl2* → SiHCl2* + H*", "covered_by": "CO*, 10 in the cell, or 8.6 a nm²", "face": "NiSi(111)", "about": "Part of a network of reactions for the thermal atomic layer deposition of NiSi on itself. The slab was cut from the crystal at rev-vdW-DF2's lattice (a = 5.156, b = 3.364, c = 5.600 Å), and is 8.2 Å thick, with its lowest 57% of atoms held and Ni and Si outermost. In rev-vdW-DF2 it had the lowest surface energy, by only 1 to 3%, of 39 endings of 9 low-index faces that aren't polar, each in its smallest cell, at chemical potentials midway between those of the film's equilibria with its two neighbouring solids. In rev-vdW-DF2's tests of this slab with Cl, CO and an adatom, a finer k-mesh than the energies' moved an energy of adsorption by up to 0.01 eV (0.8%), a wider cell (where the site was the same) by 0.009 eV (0.7%), and more held layers by 0.03 eV (2.3%), where the percentages are of those energies' mean size.", "method": "Plane-wave PAW DFT in our DFT code. rev-vdW-DF2 made the structures and vibrations, from starts that learned potentials proposed, and r²SCAN+rVV10, optB88-vdW and RPBE are single points on those structures. optB88-vdW is close kin to rev-vdW-DF2, so their agreement shows little. RPBE has no dispersion, so it binds large fragments too weakly, to the slab and to each other. A star marks what is adsorbed. Energies are electronic, with no zero-point energy unless they say so. PET-MAD ran with D3 dispersion. The slab is Ni42Si48, with its lowest 51 atoms held, in a cell of 1.16 nm² by 27.5 Å, with a dipole correction. Its k-mesh is 2×2 shifted for structures and 3×3 shifted for energies, which are extrapolated from a Gaussian smearing of 0.2 eV. Each energy had a search for lower electronic states. rev-vdW-DF2's also tested for a magnet, and the other methods have spin only where it found one. In a bond or a structure the slab's atoms are marked (s) and the layer's (l), and z is from the slab's highest atom under the layer alone. Atoms count as bonded within 1.22 times the sum of their covalent radii plus 0.1 Å, and hollows of different stacking aren't told apart. Wavenumbers are with the slab held still, so by the reduced mass the stretch of a bond to one of its atoms is too low, by up to about half where that atom is much the lighter. The layer is held still too, so the stretch of a heavy atom's bond to one of its light atoms can be several times too low. The layer's copies are spectators, and whatever the equation names is added to them. Every structure has that same count, which stay whole on the slab but are arranged anew, and its energy is taken against the layer alone, as its own search arranged it, which needn't be the lowest way. What is added can squeeze the spectators into the rest of a small cell, which can cost more than on a wide face at this coverage. Only a metal atom that is added, bare or in a complex, may bond to spectators, and not if one of its ligands is their like. Any other bond to one counts as another species, and so as another step. Whether such a layer would form, or last at a process's temperature, isn't tested here. Each reactant and product is at its lowest found, in a cell of its own with the whole layer. But SiH2Cl2* was sought by landing the free molecule, so a lower form may lie behind a barrier. A path may pass through such a form, and the values still count from the given one.", "the_layer_alone_in_rev-vdW-DF2": {"copies_by_their_bonds": {"C to 1 Ni": 6, "C to 2 Si": 2, "C to 1 Ni and 3 Si; O to 1 Si": 2}, "it_rebuilds_the_face": "It moves atoms of the slab by up to about 0.8 Å."}, "search": "The learned potential PET-MAD began 18 scans and 40 guesses with the bonds half made, tried tops in 112 further arrangements of the spectators, and refined the lowest. DFT tried 1 of its lowest paths, and a lower one may exist. Moves between sites, of the spectators too, are taken to be faster than the step.", "known_errors": ["Against 15 barriers of small molecules on Ru, Rh, Ir and NiAl, derived from measurements (three are those of functionals that match molecular beams, one of them RPBE), the mean absolute error was 0.41 eV (46% of the mean size) in rev-vdW-DF2, 0.50 (55%) in r²SCAN+rVV10, 0.35 (39%) in optB88-vdW and 0.16 (18%) in RPBE. On average rev-vdW-DF2 put the 7 from the gas 0.56 eV (77%) too low, the 5 splittings on the surface 0.29 eV (31%) too low and the 3 recombinations 0.28 eV (22%) too high. In rev-vdW-DF2, 29 differences between them of over 0.2 eV (0.87 on average) were 58% off, and 86% had the right sign. So rev-vdW-DF2 missed our pass mark (0.2 eV and 25%, with differences under 50% off and 85% right in sign). RPBE met it. Trends between faces are barely tested. No measured case had a halogen, a precursor or a large ligand, or was on Mo or a silicide.", "That check is of clean faces. Among spectators only two values were checked, water's binding among O on Ru and CO's barrier to burning among O on Rh (with 0.44 of a layer, against the measured 0.5), and the mean absolute error was 0.18 eV (20% of the mean size) in rev-vdW-DF2, 0.33 (37%) in r²SCAN+rVV10, 0.18 (21%) in optB88-vdW and 0.27 (30%) in RPBE. These are too few for a pass.", "A lower arrangement may exist. A fragment that is no step's reactant has seldom had such a start.", "Of 161 random states and tops on covered faces, a search twice as long from another seed found one lower by over 0.1 eV for 29 (18%), by 1.12 eV at most, and only a higher one for 25. It found one for 1 of the 2 that had none.", "In 14 random cases with no spin in the narrower cells, VASP's r²SCAN+rVV10 gave the saddles' heights over their two ends within 0.008 eV of this program's on average (1.0% of their mean size), and 0.04 eV at worst."], "outcome": "The top is a saddle that was converged on DFT's forces, with a negative curvature along its mode. DFT relaxations from its two sides gave the structures before and after it. Those could stop at 0.05 eV/Å, so either may be a shelf and no true minimum.", "top_above_the_reactants_eV": {"covered": {"rev-vdW-DF2": 1.4, "r²SCAN+rVV10": 1.47, "optB88-vdW": 1.53, "RPBE": 1.94, "range": "0.54 eV, 34% of their mean size (0.13 eV without RPBE)"}, "clean": {"rev-vdW-DF2": 0.18, "r²SCAN+rVV10": 0.16, "optB88-vdW": 0.27, "RPBE": 0.28}}, "top_above_the_free_molecule_eV": {"covered": {"rev-vdW-DF2": 1.01, "r²SCAN+rVV10": 1.04, "optB88-vdW": 1.0, "RPBE": 2.38, "range": "1.38 eV, 102% of their mean size (0.04 eV without RPBE)", "signs": "agree"}, "clean": {"rev-vdW-DF2": -0.22, "r²SCAN+rVV10": -0.26, "optB88-vdW": -0.22, "RPBE": 0.48}}, "top_above_the_products_eV": {"covered": {"rev-vdW-DF2": 1.54, "r²SCAN+rVV10": 1.52, "optB88-vdW": 1.61, "RPBE": 1.68, "range": "0.16 eV, 10% of their mean size (0.09 eV without RPBE)"}, "clean": {"rev-vdW-DF2": 1.45, "r²SCAN+rVV10": 1.63, "optB88-vdW": 1.51, "RPBE": 1.48}}, "reaction_energy_eV": {"covered": {"rev-vdW-DF2": -0.14, "r²SCAN+rVV10": -0.05, "optB88-vdW": -0.08, "RPBE": 0.27, "range": "0.41 eV, 304% of their mean size (0.09 eV without RPBE)", "signs": "differ, but only by RPBE's"}, "clean": {"rev-vdW-DF2": -1.27, "r²SCAN+rVV10": -1.47, "optB88-vdW": -1.24, "RPBE": -1.21}}, "rise_of_the_top_from_the_clean_face_eV": {"rev-vdW-DF2": 1.22, "r²SCAN+rVV10": 1.3, "optB88-vdW": 1.22, "RPBE": 1.89, "range": "0.67 eV, 48% of their mean size (0.08 eV without RPBE)", "signs": "agree"}, "rates": {"about": "By transition-state theory, at kT/h over the highest in free energy of the top and the two sides, with no tunnelling, diffusion or count of equivalent paths. Where two fragments meet, a constant is per site, and is to be multiplied by both coverages. The adsorbate's atoms vibrate harmonically on a rigid slab, with imaginary modes and those under 50 cm⁻¹ raised to that, which understates the entropy of what is loosely bound. They leave out the layer's own vibrations and the entropy of its arrangements.", "°C": [200, 300, 400], "forward": {"rev-vdW-DF2_zero_point_change_to_the_top_eV": -0.08, "rev-vdW-DF2_prefactor_over_the_top_at_300_°C_per_s": "3.7e+11", "log10_rate_constant_per_s": {"rev-vdW-DF2": [-2.5, 0.0, 1.7], "r²SCAN+rVV10": [-3.3, -0.7, 1.2], "optB88-vdW": [-3.9, -1.2, 0.7], "RPBE": [-8.3, -4.8, -2.4], "range": [5.8, 4.8, 4.1], "range_without_RPBE": [1.4, 1.2, 1.0]}}, "backward": {"rev-vdW-DF2_zero_point_change_to_the_top_eV": -0.08, "rev-vdW-DF2_prefactor_over_the_top_at_300_°C_per_s": "6.6e+12", "log10_rate_constant_per_s": {"rev-vdW-DF2": [-2.8, 0.0, 1.9], "r²SCAN+rVV10": [-2.6, 0.1, 2.1], "optB88-vdW": [-3.5, -0.6, 1.4], "RPBE": [-4.2, -1.2, 0.9], "range": [1.6, 1.3, 1.2], "range_without_RPBE": [0.9, 0.7, 0.7]}}, "from_the_gas": {"about": "Of an ideal gas that is trapped at every collision, and then either leaves or takes this step, on 15 sites a nm². It assumes a free way to where the path begins, which may be a ready hole in the layer, so the real chance may be orders of magnitude lower.", "collisions_per_site_and_s_at_10_Pa": [8000.0, 7300.0, 6700.0], "log10_chance_per_collision_if_the_way_in_is_free": {"rev-vdW-DF2": [-15.0, -13.1, -11.7], "r²SCAN+rVV10": [-15.4, -13.4, -11.9], "optB88-vdW": [-14.9, -13.0, -11.6], "RPBE": [-29.6, -25.1, -21.9], "range": [14.7, 12.1, 10.3], "range_without_RPBE": [0.5, 0.4, 0.3]}}}, "in_rev-vdW-DF2": {"apart": {"SiH2Cl2*": "it lies clear of the slab", "SiHCl2*": "Si to 1 Si", "H*": "H to 1 Si"}, "along_the_path": {"before": {"eV_against_the_top_on_the_structures_mesh": -1.05, "parting_Si2–H3_Å": 1.49, "bonded": "it lies clear of the slab"}, "top": {"eV_against_the_top_on_the_structures_mesh": 0.0, "parting_Si2–H3_Å": 1.76, "bonded": "Si to 1 Si; H to 1 Si"}, "after": {"eV_against_the_top_on_the_structures_mesh": -0.26, "parting_Si2–H3_Å": 2.39, "bonded": "Si to 1 Si; H to 1 Si"}}, "at_the_top": {"bonds_to_the_slab_Å": {"Si2–Si(s)": [2.77], "H3–Si(s)": [1.68]}, "own_bonds_Å": {"Cl1–Si2": 2.07, "Si2–H3": 1.76, "Si2–H4": 1.48, "Si2–Cl5": 2.08}, "bader_charge_e": -0.34, "bader_charges_e": {"Cl1": -0.7, "Si2": 2.2, "H3": -0.54, "H4": -0.6, "Cl5": -0.7}, "work_function_eV": {"the_layer_alone": 5.61, "with_it": 5.83}, "wavenumbers_cm-1": "115i 62 72 90 105 155 203 440 510 519 670 703 816 1227 2220", "to_the_nearest_spectators_Å": ["H4–O(l) 2.50", "Si2–C(l) 2.94", "Cl5–O(l) 3.05"], "structure_Å": "Cl1 0.00 0.00 3.48; Si2 -0.33 -1.72 2.37; H3 -0.61 -0.69 0.97; H4 -1.75 -2.14 2.47; Cl5 0.71 -3.17 3.43; Si(s) 0.57 -2.35 -0.17; Si(s) -1.20 -0.04 -0.47; O(l) -3.92 -0.91 2.32; C(l) -0.90 -3.52 0.12; O(l) 3.00 -4.74 2.17"}}, "notes": ["In RPBE the reactant lies above the free molecule at this structure, so barriers and rates from that state mean little there."], "notes_on_the_results": {"doubts": ["SiH2Cl2*, with the layer, moves an atom of the slab by about 0.89 Å, so it doesn't simply lie on the face as that was cut.", "H*, with the layer, moves an atom of the slab by about 0.84 Å, so it doesn't simply lie on the face as that was cut."]}, "run_times": ["a search for a fragment's layers with the learned potential PET-MAD (132 atoms): 4,384 s on 16 vCPUs (AMD EPYC).", "anneals by molecular dynamics, and relaxations with a learned potential, and not DFT (110 atoms): 133 s on one shared H100.", "relaxations with a learned potential, and not DFT (110 atoms): 2 s on one shared H100.", "rev-vdW-DF2 relaxation of a slab in our DFT code, 5 runs (110 atoms): 96 to 243 s each on 16 vCPUs (AMD EPYC).", "rev-vdW-DF2 single point on a slab in our DFT code, with a search for lower electronic states, 4 runs (110 to 115 atoms): 45 to 601 s each on 16 vCPUs (AMD EPYC, Intel Xeon).", "a search for a fragment's poses with the learned potential PET-MAD (95 atoms): 630 s on 16 vCPUs (AMD EPYC).", "a search for a step's saddles with the learned potential PET-MAD, 2 runs (95 to 115 atoms): 1,619 to 1,995 s each on 16 vCPUs (AMD EPYC, Intel Xeon).", "a search for a fragment's poses among spectators with the learned potential PET-MAD (115 atoms): 777 s on 16 vCPUs (Intel Xeon).", "rev-vdW-DF2 search for a saddle and its ends in our DFT code, with the learned potential PET-MAD choosing the steps (115 atoms): 587 s on 16 vCPUs (AMD EPYC).", "r²SCAN+rVV10 single point on a slab in our DFT code, with a search for lower electronic states, 2 runs (110 to 115 atoms): 152 to 196 s each on 16 vCPUs (AMD EPYC).", "optB88-vdW single point on a slab in our DFT code, with a search for lower electronic states, 2 runs (110 to 115 atoms): 80 to 102 s each on 16 vCPUs (AMD EPYC).", "RPBE single point on a slab in our DFT code, with a search for lower electronic states, 2 runs (110 to 115 atoms): 48 to 96 s each on 16 vCPUs (AMD EPYC, Intel Xeon).", "rev-vdW-DF2 force constants of an adsorbate by finite differences in our DFT code (115 atoms): 503 s on 16 vCPUs (AMD EPYC)."]}